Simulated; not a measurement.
{"formula": "V3Te4Se2", "space_group": "C2/m", "property": "magnetic moments under pressure", "method": {"name": "r²SCAN+rVV10, from cells of slightly less and more volume with the shape and atoms relaxed, at 0 K", "program": "dft", "known_error": "In our tests of r²SCAN on three strongly magnetic metals, the net moment's fall with pressure was within 12% of the measured one in two of them, but three times too small in YFe₂, and in 29 crystals whose d ln m/d ln V was 1 or more, another meta-GGA found no magnetic order in half, and typically differed by a factor of two in the rest."}, "notes": ["Its molecules, chains or layers are only weakly bound to one another, so the modulus, and any slope per GPa, is rough.", "The values leave out spin–orbit coupling.", "The remaining notes are on the crystal's structure and ground state.", "Without a U, r²SCAN+rVV10 can turn an insulating sulfide or selenide with moments into a metal, as r²SCAN did GaV₄S₈ in our tests, though most such metals had no gap in HSE06 either.", "r²SCAN+rVV10 can give a metal moments that are too large, or that the real one lacks, and can choose the wrong order.", "r²SCAN's large moments on V made several metals' volumes over 5% too large in our tests."], "caution": "The crystal's structure or ground state is in some doubt; see the notes after the results.", "values": {"log_moment_slope_with_log_volume": 0.53, "hydrostatic_bulk_modulus_GPa": 31.6}, "structure": {"cell": {"a": 14.376, "b": 3.684, "c": 8.616, "beta": 105.41}, "sites": [["V", "2a", 0, 0, 0], ["V", "4i", 0.3606, 0, 0.7036], ["Te", "4i", 0.2913, 0, 0.3713], ["Te", "4i", 0.3598, 0, 0.0028], ["Se", "4i", 0.027, 0, 0.3031]], "relaxed_in": "r²SCAN+rVV10", "starting_structure": "a calculated one, made by putting other elements into a structure from the Materials Project or the Crystallography Open Database and relaxing it with the learned potential PET-OMat"}, "ground_state": {"method": "r²SCAN+rVV10", "program": "dft", "energy_above_hull_meV_per_atom": 95, "magnetic_order": "ferromagnetic", "kind_of_order_is_decided_in_this_method": false}, "notes_on_the_results": {"notes": ["With 2% less and more volume (steps of 0.02 in ln V), and the shape and atoms relaxed, in the same magnetic order, the pressure changes by +0.68 and −0.58 GPa, which is a bulk modulus of 31.6 GPa. Each 1% of volume changes a by 0.61%, b by 0.20% and c by 0.28%, and the angles too.", "The integral of the spin density's size, which is 0.78 μB per atom, changes by −1.10% when squeezed and by +1.01% when stretched, so d ln m/d ln V is 0.53. The net moment changes by −0.046 and +0.041 μB per formula unit.", "The remaining notes are on the crystal's structure and ground state.", "The magnetic order is undecided, since the lowest states are too close to rank with confidence."]}, "run_times": {"this_property": ["r²SCAN+rVV10 relaxation in a fixed cell, 9 runs (9 atoms, 480 k-points, spin-polarised): from 34 s (1 step) to 1.7 min (5 steps) on 16 vCPUs (AMD EPYC), summing to 9.3 min."]}}